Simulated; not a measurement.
{"formula": "Ca2CoWO6", "space_group": "C2/m", "property": "Bader charges", "method": {"name": "r²SCAN+U (U = 2.3 eV on Co and 3 eV on W), with Bader's analysis of the density", "program": "our DFT code", "known_error": "In our tests on over 100 crystals, our DFT code's and VASP's mean charges of an element differed by 0.01 e in the median, and by about 0.3 e at most, in perchlorates, where our DFT code's match a calculation with all the electrons."}, "notes": ["A Bader charge is not an oxidation state: in a salt it's usually smaller, and in an alloy it also counts how the atoms share the space.", "Our own script averages the atoms' charges, and gives any maximum of the density on a bond between two like atoms of a non-metal or metalloid to those atoms.", "The values leave out spin–orbit coupling.", "The remaining notes are on the crystal's structure and ground state.", "In our tests on oxides, the gap in r²SCAN with a U missed measured ones by 0.5 eV on average, and was about as often too wide as too narrow.", "r²SCAN+U can choose the wrong magnetic order, or give one to a crystal that really has none."], "structure": {"cell": {"a": 9.502, "b": 5.498, "c": 5.501, "beta": 125.12}, "sites": [["Ca", "4i", 0.2505, 0, 0.7314], ["Co", "2a", 0, 0, 0], ["W", "2d", 0, 0.5, 0.5], ["O", "4i", 0.2641, 0, 0.1639], ["O", "8j", 0.0551, 0.2572, 0.3169]], "relaxed_in": "r²SCAN+U (U = 2.3 eV on Co and 3 eV on W)", "starting_structure": "a calculated one from the Alexandria database"}, "values": {"mean_charges_e": {"Ca": 1.62, "Co": 1.44, "W": 3.18, "O": -1.31}, "mean_basin_volumes_Å3": {"Ca": 11.8, "Co": 8.8, "W": 8.3, "O": 12.8}}, "ground_state": {"method": "r²SCAN+U", "program": "our DFT code", "energy_above_hull_meV_per_atom": 26, "magnetic_order": "antiferromagnetic"}, "notes_on_the_results": {"notes": ["The remaining notes are on the crystal's structure and ground state.", "The crystal lies 26 meV per atom above another structure of this formula, a measured one (COD 7222332) in space group P2_1/c."]}, "run_times": {"this_property": ["Our DFT code, r²SCAN+U single point with Bader charges (20 atoms, 192 k-points, spin-polarised): 36 s on 16 vCPUs (AMD EPYC)."]}}